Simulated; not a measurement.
{"material": "amorphous La₀.₈Sr₀.₂O₁.₄ on 4H-SiC", "family": "amorphous insulators on GaN and silicon carbide", "design": {"channel": "4H-SiC", "host": "La", "guest": "Sr", "share": 0.2, "nitrogen": 0}, "what": "one cell of amorphous La₀.₈Sr₀.₂O₁.₄", "formula": "La32Sr8O56", "method": "Quenched from the melt with the learned potential PET-MAD, which also gave the vibrations, and relaxed with its cell in r²SCAN (our DFT code). The gap with vibrations is from one snapshot, so its difference from the gap at rest is noisy. A gap is at Γ. It passes over one filled level for every 20 anions, and up to as many empty ones that are spread over fewer than ten atoms. The optical permittivity is from r²SCAN in VASP.", "check_against_measurements": {"summary": "Barriers for holes were compared with 18 photoemission values from three groups, mostly of simple oxides on GaN. A change of insulator within one group's values was 0.63 eV off, against 1.03 eV for predicting no change, but among the metal oxides alone it was hardly better than predicting no change. Barriers for electrons failed the same check (1.6 eV off, no better than no change), and oxynitrides, the interface's own dipole and the other properties are unchecked.", "properties": {"barrier for holes": {"bar": "missed, with an error in a change of 0.63 eV, where 0.5 was allowed and predicting no change gives 1.03", "least_change_taken_as_resolved": "0.65 eV"}}, "failed": {"barrier for electrons": "an error in a change of 1.63 eV, against a bar of 0.50 and 1.60 for predicting no change"}}, "known_limit": "Against 12 measured cases on GaN and SiC, ten of this method's conduction edges were within about 0.8 eV, as often high as low. MgO's was about 3 eV too low, and that of an oxide of Al and Ti 1.5 eV too high. So a change in the barrier for electrons between insulators was no better than predicting none.", "caveats": ["By our own rule, a cell is partly crystallised if its cations' strongest Bragg peak is over half a perfect crystal's. Glassy ones have 0.15 to 0.4 of it, and some lie between.", "The hybrid's gaps of these glasses can miss those of real films by about 2 eV either way. Silica's is 9.9 eV against a measured 8.9 (Afanas'ev and Stesmans, 2000), and MgO's barriers on GaN are 2.3 eV for holes and 0.1 for electrons, against a measured 1.2 and 2.8 (Supardan and colleagues, 2019)."], "quench_ps": 13.8, "partly_crystallised": false, "density_g_cm3": 5.426, "optical_permittivity_zz": 3.831, "gap_ev": {"r2scan": 3.296, "hse06": 4.253, "dielectric_dependent_pbe0": 5.077, "dielectric_dependent_pbe0_with_vibrations": 4.907}, "cations": {"La": {"anions_around": 5.719, "median_bond_angstrom": 2.424}, "Sr": {"anions_around": 5.625, "median_bond_angstrom": 2.532}}, "largest_force_left_ev_angstrom": 0.043, "structure_from_learned_potential": {"lattice_angstrom": [[12.224, 0.0, 0.0], [0.0, 12.224, 0.0], [0.0, 0.0, 12.224]], "sites_fractional": [["La", 0.7094, 0.8609, 0.6088], ["O", 0.5345, 0.8254, 0.6605], ["O", 0.5931, 0.0899, 0.2131], ["Sr", 0.2116, 0.0815, 0.1083], ["La", 0.1659, 0.1105, 0.6787], ["La", 0.1325, 0.5032, 0.3223], ["La", 0.4648, 0.2336, 0.1674], ["La", 0.4901, 0.9441, 0.1338], ["O", 0.6234, 0.5236, 0.7636], ["O", 0.5311, 0.5674, 0.5013], ["O", 0.991, 0.7769, 0.5628], ["La", 0.9691, 0.8998, 0.0683], ["O", 0.1079, 0.5013, 0.6797], ["Sr", 0.7479, 0.153, 0.115], ["O", 0.0077, 0.2109, 0.7174], ["La", 0.7431, 0.9955, 0.8934], ["La", 0.4071, 0.1457, 0.9035], ["O", 0.9466, 0.9753, 0.8888], ["La", 0.6704, 0.3474, 0.8937], ["Sr", 0.844, 0.3367, 0.4277], ["O", 0.7837, 0.0043, 0.5073], ["O", 0.6582, 0.562, 0.0286], ["Sr", 0.6272, 0.1383, 0.3987], ["O", 0.8223, 0.1672, 0.3128], ["Sr", 0.3753, 0.6894, 0.3655], ["La", 0.942, 0.5924, 0.5722], ["O", 0.2842, 0.2298, 0.5859], ["O", 0.8323, 0.4612, 0.8983], ["La", 0.3443, 0.9008, 0.6098], ["La", 0.4723, 0.6147, 0.0774], ["La", 0.6889, 0.4461, 0.181], ["O", 0.1088, 0.7543, 0.8949], ["Sr", 0.5009, 0.877, 0.8535], ["O", 0.5673, 0.7899, 0.0214], ["La", 0.7574, 0.6351, 0.8517], ["La", 0.6631, 0.4436, 0.5998], ["O", 0.7874, 0.9458, 0.1057], ["La", 0.9826, 0.8169, 0.7629], ["O", 0.6998, 0.8188, 0.3188], ["O", 0.7781, 0.8271, 0.7828], ["La", 0.2241, 0.9102, 0.8859], ["O", 0.1847, 0.1081, 0.8726], ["O", 0.8465, 0.409, 0.6225], ["O", 0.574, 0.0453, 0.9682], ["O", 0.9881, 0.4681, 0.4263], ["La", 0.2525, 0.4183, 0.595], ["La", 0.9707, 0.4125, 0.7771], ["O", 0.1596, 0.3324, 0.2293], ["O", 0.7554, 0.6482, 0.5645], ["O", 0.4633, 0.0429, 0.5024], ["O", 0.8027, 0.5962, 0.2202], ["O", 0.3435, 0.5135, 0.719], ["La", 0.4659, 0.6456, 0.6617], ["O", 0.9275, 0.625, 0.761], ["La", 0.7247, 0.7476, 0.1264], ["La", 0.3251, 0.1296, 0.4116], ["O", 0.3871, 0.0292, 0.7521], ["O", 0.8714, 0.7148, 0.0122], ["O", 0.3784, 0.7562, 0.1732], ["O", 0.6696, 0.2474, 0.5684], ["O", 0.6736, 0.0288, 0.7185], ["O", 0.3584, 0.0736, 0.2323], ["O", 0.9875, 0.8978, 0.2867], ["O", 0.8007, 0.1855, 0.8886], ["O", 0.6212, 0.3003, 0.0661], ["La", 0.22, 0.6166, 0.825], ["O", 0.3416, 0.7645, 0.8007], ["La", 0.9298, 0.5236, 0.0636], ["La", 0.8212, 0.9682, 0.3233], ["La", 0.6925, 0.6409, 0.3849], ["O", 0.8579, 0.3665, 0.1476], ["La", 0.1015, 0.8445, 0.4261], ["O", 0.32, 0.2391, 0.0408], ["O", 0.468, 0.2574, 0.3601], ["O", 0.3339, 0.7333, 0.5463], ["La", 0.0011, 0.1697, 0.9156], ["O", 0.156, 0.8971, 0.075], ["O", 0.2912, 0.5848, 0.0001], ["La", 0.4693, 0.4442, 0.3596], ["O", 0.2131, 0.9925, 0.4874], ["O", 0.5285, 0.2599, 0.8013], ["O", 0.682, 0.4331, 0.3834], ["Sr", 0.8221, 0.15, 0.6514], ["O", 0.4175, 0.4309, 0.1712], ["O", 0.1003, 0.5525, 0.1388], ["La", 0.2011, 0.7218, 0.1242], ["O", 0.0043, 0.1033, 0.0916], ["O", 0.1794, 0.7031, 0.32], ["La", 0.2257, 0.4038, 0.0651], ["O", 0.0622, 0.3764, 0.9502], ["O", 0.5505, 0.6008, 0.2573], ["Sr", 0.9864, 0.2427, 0.2206], ["O", 0.3652, 0.9801, 0.9975], ["O", 0.2966, 0.4928, 0.4244], ["La", 0.5313, 0.1396, 0.6562], ["O", 0.1498, 0.923, 0.7082]]}, "structure_after_r2scan": {"lattice_angstrom": [[12.491, 0.093, -0.391], [0.093, 11.478, -0.251], [-0.391, -0.251, 12.914]], "sites_fractional": [["La", 0.6413, 0.9127, 0.5901], ["O", 0.525, 0.8203, 0.7043], ["O", 0.5823, 0.073, 0.2326], ["Sr", 0.2049, 0.0867, 0.1107], ["La", 0.1823, 0.1521, 0.7346], ["La", 0.172, 0.4734, 0.3023], ["La", 0.4443, 0.2305, 0.1987], ["La", 0.4698, 0.9146, 0.1724], ["O", 0.6445, 0.5409, 0.7508], ["O", 0.5647, 0.6057, 0.4997], ["O", 0.0081, 0.7987, 0.5464], ["La", 0.9598, 0.894, 0.0359], ["O", 0.1163, 0.5042, 0.6852], ["Sr", 0.7089, 0.1151, 0.1068], ["O", 0.0057, 0.2137, 0.7399], ["La", 0.7363, 0.0144, 0.8469], ["La", 0.4497, 0.1468, 0.9377], ["O", 0.9281, 0.9792, 0.8755], ["La", 0.6734, 0.3799, 0.8967], ["Sr", 0.8832, 0.3624, 0.4171], ["O", 0.7512, 0.034, 0.494], ["O", 0.6487, 0.5195, 0.0327], ["Sr", 0.6385, 0.1924, 0.4101], ["O", 0.8002, 0.1963, 0.2905], ["Sr", 0.3421, 0.7264, 0.4037], ["La", 0.9969, 0.6002, 0.5524], ["O", 0.2918, 0.2222, 0.5874], ["O", 0.8406, 0.4814, 0.8765], ["La", 0.3381, 0.9005, 0.6478], ["La", 0.4697, 0.5803, 0.0985], ["La", 0.7092, 0.4017, 0.1838], ["O", 0.0952, 0.7615, 0.846], ["Sr", 0.4952, 0.8491, 0.8973], ["O", 0.548, 0.7626, 0.06], ["La", 0.7803, 0.6657, 0.819], ["La", 0.7052, 0.4652, 0.585], ["O", 0.8077, 0.9257, 0.1311], ["La", 0.9836, 0.8529, 0.7263], ["O", 0.7029, 0.8135, 0.2985], ["O", 0.7797, 0.8563, 0.7262], ["La", 0.2169, 0.9168, 0.8984], ["O", 0.1634, 0.119, 0.9084], ["O", 0.8661, 0.363, 0.6011], ["O", 0.6023, 0.0192, 0.9609], ["O", 0.072, 0.4396, 0.4432], ["La", 0.2438, 0.422, 0.5762], ["La", 0.9702, 0.4203, 0.7609], ["O", 0.1466, 0.297, 0.1992], ["O", 0.8359, 0.5623, 0.4751], ["O", 0.4728, 0.0211, 0.5399], ["O", 0.8124, 0.5718, 0.2107], ["O", 0.347, 0.4971, 0.7149], ["La", 0.4754, 0.6284, 0.6663], ["O", 0.9063, 0.6249, 0.7062], ["La", 0.7268, 0.7324, 0.12], ["La", 0.3398, 0.1024, 0.4297], ["O", 0.3714, 0.0678, 0.7786], ["O", 0.8569, 0.71, 0.9944], ["O", 0.3817, 0.7397, 0.2126], ["O", 0.6329, 0.2872, 0.5901], ["O", 0.6451, 0.0673, 0.6995], ["O", 0.3466, 0.0612, 0.2488], ["O", 0.9902, 0.0038, 0.3244], ["O", 0.7906, 0.207, 0.8536], ["O", 0.5813, 0.2779, 0.0834], ["La", 0.23, 0.6106, 0.8213], ["O", 0.33, 0.7753, 0.8156], ["La", 0.9283, 0.5078, 0.0471], ["La", 0.8046, 0.9856, 0.323], ["La", 0.7047, 0.6353, 0.367], ["O", 0.8569, 0.3303, 0.0887], ["La", 0.091, 0.8689, 0.4088], ["O", 0.3322, 0.2341, 0.0526], ["O", 0.4515, 0.2599, 0.3838], ["O", 0.3329, 0.7176, 0.5848], ["La", 0.9754, 0.1895, 0.9252], ["O", 0.1474, 0.8771, 0.0697], ["O", 0.29, 0.5763, 0.0014], ["La", 0.4781, 0.4602, 0.3721], ["O", 0.2587, 0.9267, 0.464], ["O", 0.5261, 0.2748, 0.8308], ["O", 0.679, 0.4019, 0.3848], ["Sr", 0.809, 0.175, 0.6495], ["O", 0.3606, 0.4451, 0.2092], ["O", 0.101, 0.5419, 0.1345], ["La", 0.2096, 0.7095, 0.139], ["O", 0.0021, 0.0874, 0.0736], ["O", 0.1643, 0.7037, 0.3185], ["La", 0.2127, 0.3914, 0.0504], ["O", 0.0567, 0.3929, 0.9345], ["O", 0.5758, 0.5543, 0.2464], ["Sr", 0.978, 0.196, 0.2205], ["O", 0.375, 0.9644, 0.0151], ["O", 0.3125, 0.5082, 0.4353], ["La", 0.4938, 0.1945, 0.6675], ["O", 0.1552, 0.9591, 0.7137]]}, "run_times": ["r²SCAN and HSE06 on the channel's crystal in our DFT code (8 atoms): 8 s on 16 vCPUs (Intel Xeon).", "melt, quench and vibrations of the glass with PET-MAD, 6 runs (96 atoms): 636 to 1,810 s each on 4 vCPUs (AMD EPYC, Intel Xeon).", "r²SCAN relaxation of the glass in our DFT code, 6 runs (96 atoms): 175 to 1,143 s each on 16 vCPUs (Intel Xeon).", "levels of the glass in our DFT code, once with HSE06 and twice with dielectric-dependent PBE0, 6 runs (96 atoms): 514 to 843 s each on 16 vCPUs (Intel Xeon).", "melt and quench of the insulator on the channel with PET-MAD, 10 runs (264 atoms): 719 to 1,829 s each on 16 vCPUs (AMD EPYC, Intel Xeon).", "r²SCAN relaxation of the stack in our DFT code, 10 runs (360 atoms): 271 to 690 s each on 16 vCPUs (AMD EPYC, Intel Xeon)."]}